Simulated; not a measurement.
{"material": "amorphous Al₈₀Mg₁₅Si₅ oxide", "nominal_atomic_percent": {"Al": 32.65, "Mg": 6.12, "O": 59.18, "Si": 2.04}, "how_its_cells_were_made": "The learned potential PET-MAD-S 1.6 cooled 6 melts of about 98 atoms (starting temperature 3100 to 3500 K) at 69 to 77 K/ps, with its pressure corrected to DFT's, to 45% of their starting temperature, and then to 300 K in a few ps. VASP, in r²SCAN+rVV10 without spin, then relaxed each glass's atoms and volume at 0 K. Springs kept the hot anions from pairing. So fast a quench leaves more disorder than a real glass has, and the composition may really crystallise or unmix.", "cell": "Number 5 of 6. One cell's values scatter about the glass's.", "atoms_in_the_cell": {"Al": 32, "Mg": 6, "O": 58, "Si": 2}, "structure": {"method": "A learned potential's quench, last relaxed in r²SCAN+rVV10 by our DFT code.", "cubic_cell_side_angstrom": 10.026, "positions_angstrom": {"Al": [[2.41, 2.99, 7.64], [4.01, 6.67, 3.49], [8.86, 9.03, 8.55], [2.88, 5.57, 8.46], [4.97, 1.6, 7.71], [5.11, 8.99, 7.87], [1.81, 0.93, 4.0], [5.51, 4.53, 8.17], [9.25, 7.27, 5.89], [7.02, 1.48, 4.53], [7.74, 7.23, 0.7], [2.13, 0.49, 6.83], [3.05, 4.86, 5.58], [7.81, 5.0, 6.08], [10.01, 4.39, 7.53], [5.9, 6.72, 5.6], [9.81, 2.04, 2.28], [9.27, 0.02, 5.65], [2.89, 1.65, 0.28], [0.55, 7.07, 0.18], [5.49, 5.29, 0.85], [5.54, 1.61, 1.79], [0.5, 3.93, 0.28], [9.66, 9.02, 2.59], [2.25, 8.8, 1.84], [7.03, 0.37, 9.88], [7.72, 3.63, 0.34], [8.18, 4.09, 3.12], [7.31, 8.29, 3.77], [4.96, 8.32, 0.84], [0.88, 5.87, 2.99], [5.49, 4.24, 3.64]], "Mg": [[2.8, 3.85, 2.48], [2.47, 8.65, 8.84], [4.84, 9.21, 4.74], [0.09, 3.25, 4.92], [0.35, 0.77, 9.77], [7.97, 2.19, 7.6]], "O": [[0.73, 7.24, 5.0], [1.33, 1.44, 8.08], [7.7, 6.93, 5.12], [7.04, 4.37, 4.55], [1.49, 4.31, 8.72], [1.24, 2.31, 0.67], [9.41, 0.47, 1.6], [6.55, 9.9, 3.94], [2.49, 9.91, 0.47], [1.33, 9.65, 3.02], [9.13, 3.5, 1.5], [1.39, 3.96, 6.26], [3.8, 0.07, 7.4], [5.83, 2.35, 3.39], [6.14, 2.92, 7.84], [7.53, 8.58, 9.58], [0.3, 8.72, 9.46], [9.08, 8.75, 6.86], [1.81, 8.75, 6.91], [6.04, 6.96, 1.03], [3.22, 7.99, 4.67], [5.68, 9.94, 1.12], [4.47, 5.13, 2.37], [4.31, 5.24, 9.45], [6.35, 5.55, 6.93], [8.03, 1.13, 5.95], [3.91, 2.27, 1.56], [6.05, 0.35, 8.4], [8.99, 9.06, 4.24], [5.66, 7.51, 3.84], [3.7, 7.88, 2.03], [8.59, 0.73, 8.89], [2.62, 6.34, 6.69], [0.85, 7.56, 1.94], [2.4, 5.56, 3.86], [9.23, 5.91, 6.99], [4.65, 5.61, 4.91], [8.57, 2.34, 3.65], [9.59, 4.98, 3.75], [9.14, 3.62, 9.06], [4.4, 8.2, 9.22], [6.65, 4.76, 9.59], [9.08, 6.24, 0.22], [3.56, 0.73, 4.11], [3.82, 3.46, 4.38], [1.34, 4.96, 1.49], [8.2, 7.98, 2.24], [6.88, 2.03, 0.62], [3.65, 2.25, 8.83], [2.99, 1.99, 6.18], [3.74, 4.29, 7.24], [2.02, 6.83, 9.35], [1.21, 2.44, 3.36], [6.84, 4.44, 2.0], [8.82, 3.57, 6.43], [0.87, 0.71, 5.48], [5.45, 1.56, 5.78], [5.51, 8.22, 6.4]], "Si": [[4.13, 1.99, 4.98], [2.11, 7.6, 5.79]]}}, "density": {"method": "The volume that VASP's r²SCAN+rVV10 gave after the learned potential's quench.", "known_error": "It was 4% from the measured density (root mean square) in 45 oxide glasses and dense films.", "g_per_cm3": 3.28}, "thermal_conductivity": {"method": "Calculated by the harmonic theory of Allen and Feldman, in r²SCAN+rVV10 without spin, by our plane-wave PAW DFT code. That relaxed the cell's atoms again at its volume, to 0.003 eV/Å, and found its force constants by perturbation theory, at 500 eV and Γ. They were interpolated to 4×4×4 wavevectors, with the long-ranged forces of the Born charges. A mode's diffusivity sums its couplings to the others by the heat flux, and we gave that sum's delta function a Gaussian's standard deviation of 1.5 meV, which is four spacings of the lower half of the modes. The modes have Bose–Einstein statistics, and the structure is frozen at every temperature. Anharmonicity, the long free paths of sound waves, any electrons' heat and a film's interfaces are left out.", "known_error": "It usually reads low, and it failed its check on films. For about 55 bulk oxide glasses at room temperature, it gave a median 0.8 of the measured value, and 0.65 to 1.1 for eight in ten. About a quarter of those were measured as diffusivities, which we multiplied by our own heat capacities. For 19 oxide and nitride films the median was 0.8 too, but that range was 0.5 to 1.6, and it predicted the changes between one laboratory's films no better than assuming none. In–Zn and In–Ga–Zn oxides read 0.45 to 0.75, and no oxide of Hf or Zr could be checked. Other temperatures are nearly unchecked, and the cold values can be much lower still, as Si₃N₄'s was at 100 K.", "cautions": ["Some of these results are doubtful; see the notes after them."], "at_300_k_w_per_m_k": 1.6, "along_x_y_and_z_at_300_k_w_per_m_k": [1.68, 1.57, 1.56], "by_temperature_w_per_m_k": {"100 K": 0.59, "150 K": 0.959, "200 K": 1.24, "250 K": 1.45, "300 K": 1.6, "400 K": 1.8, "500 K": 1.9, "600 K": 1.97}, "notes_on_the_results": {"cautions": ["In this cell, halving or doubling the Gaussian changes the value at 100 K by 11%."]}}, "dielectric_response": {"method": "Perturbation theory in r²SCAN+rVV10 by our DFT code, on a shifted 2×2×2 mesh, with the ions' part from the harmonic modes at Γ. One soft mode can dominate that part in a cell.", "known_error": "These weren't themselves checked against measurements. In 356 oxide cells both constants were a median 2% above those of a method in VASP, whose static constant erred by about 25% against measured oxides. That one was 1.6 to 1.8 times too high for five of nine films with much La or Zr, and only 0.4 to 0.6 of the four highest measured constants, those of Nb₂O₅, SrTa₂O₆, LaLuO₃ and a bismuth borate.", "electronic_dielectric_constant": 2.87, "static_dielectric_constant": 10.7, "mean_born_charges_e": {"Al": 2.79, "Mg": 2.07, "O": -1.86, "Si": 3.16}}, "run_times": ["r²SCAN+rVV10 relaxation, perturbation theory with a field and Allen–Feldman sums in our DFT code (98 atoms): 302 s on 16 vCPUs (AMD EPYC)."]}